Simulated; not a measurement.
{"formula": "Tb5Sb3", "space_group": "P6_3/mcm", "property": "electric field gradients and quadrupole couplings", "method": {"name": "r²SCAN+rVV10", "program": "our DFT code", "known_error": "In our tests on 74 crystals, none a known magnet or with a U, 83 quadrupole couplings lay typically 10% from the measured ones, but small ones can be far off, and in four salts with nearly degenerate d orbitals Fe's Mössbauer splittings were mostly 1.6 to 3 times too large."}, "notes": ["The gradients are for atoms at rest. Vzz is the tensor's principal value of largest size. A coupling is the size of eQVzz/h, for the isotope's tabulated quadrupole moment Q (Stone, IAEA, INDC(NDS)-0833, 2021). A site's number counts its element's sites in the structure's order.", "Spin–orbit coupling is left out, which can move the gradients at and beside Sb. In our tests it moved some heavy elements' by next to nothing, and Bi's in Bi₂Se₃ by over half.", "The gradients are those of the magnetic state, whose order, uneven filling of the orbitals or slight distortion can give a site a gradient or an asymmetry that the structure's symmetry forbids. Where it makes a site's atoms differ, the largest is given. An NQR line leaves out the hyperfine field of that order, which would split it.", "In our tests on five metals of lanthanides with 4f in the core, each relaxed in both codes, our DFT code's and VASP's gradients at atoms other than the lanthanide and Pt differed by up to a quarter, and small ones and their asymmetries by more.", "Any hyperfine field from the 4f moments of Tb is left out.", "The remaining notes are on the crystal's structure and ground state.", "Tb is calculated as trivalent, with its 4f electrons held in the core, so their moment and levels are left out. Its PAW file is pslibrary's, regenerated with an added f projector that was set by agreement with VASP.", "The ground state's values with spin–orbit coupling are our DFT code's without it, plus the changes that VASP finds in r²SCAN, since our DFT code can't add it with our PAW files that hold 4f electrons in the core."], "caution": "The crystal's structure or ground state is in some doubt; see the notes after the results.", "values": {"sites": {"Tb1": {"Vzz_1e21_V_per_m2": null}, "Tb2": {"Vzz_1e21_V_per_m2": null}, "Sb": {"Vzz_1e21_V_per_m2": 6.69, "asymmetry": 0.28, "Vzz_axis": "along c", "isotope": "121Sb", "quadrupole_coupling_size_MHz": 87.9, "highest_NQR_line_MHz": 26.0}}}, "structure": {"cell": {"a": 8.967, "c": 6.272}, "sites": [["Tb", "4d", "1/3", "2/3", 0], ["Tb", "6g", 0.2483, 0, 0.25], ["Sb", "6g", 0.6128, 0, 0.25]], "relaxed_in": "r²SCAN+rVV10", "starting_structure": "a calculated one from the Materials Project"}, "ground_state": {"method": "r²SCAN+rVV10", "program": "our DFT code", "energy_above_hull_meV_per_atom": 0, "magnetic_order_without_4f_moments": "antiferromagnetic", "kind_of_order_is_decided_in_this_method": false}, "notes_on_the_results": {"notes": ["In 10²¹ V/m², Vzz comes out as +10.9 (asymmetry 0.00) at Tb1 and −9.25 (asymmetry 0.34) at Tb2. That isn't given as a value, since the 4f electrons are frozen as a round shell, which leaves out their own gradient.", "By Löwdin's projections, Sb's p orbital along the axis of Vzz holds 1.24 electrons, and the two across it 1.27 each on average. These counts move charge from anions to cations, so they compare only between sites with like neighbours, and to about 0.03 electron. In our tests an imbalance of under 0.2 electron followed the gradient poorly.", "The remaining notes are on the crystal's structure and ground state.", "Learned potentials relaxed some other structures of this formula and put them higher, and DFT didn't calculate them, so one may still be lower.", "The magnetic order is undecided, since the lowest states are too close to rank with confidence. DFT often gives a metal weak moments, outside its 4f shells, that the real one lacks, so this one's may not be real."]}, "run_times": {"this_property": ["Our DFT code, r²SCAN+rVV10 single point with electric field gradients, 2 runs (16 atoms, spin-polarised): 99 s (288 k-points) and 2.1 min (490 k-points) on 16 vCPUs (AMD EPYC).", "Our DFT code, r²SCAN+rVV10 single point, 2 runs (16 atoms, 288 k-points, spin-polarised): 1.8 to 5.6 min each on 16 vCPUs.", "Together these used 3.0 vCPU-hours."]}}